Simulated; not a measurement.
{"formula": "Li2ZnSnSe4", "space_group": "Pc", "property": "relaxed structure and ground state", "method": {"name": "r²SCAN+D3", "program": "dft", "in_general": "The crystal is relaxed with density functional theory in a plane-wave PAW code, using r²SCAN+D3, with spin. That is r²SCAN, a meta-GGA functional, with the D3(BJ) correction for dispersion forces. DFT starts from a learned potential's guess (PET-MAD or PET-OMat) where that lies near the starting structure, and from the starting structure too where the guess goes far. A few collinear magnetic orders are tried wherever a moment survives, and the relaxation keeps the starting symmetry unless such an order lowers it. All this is at 0 K, for perfectly ordered crystals, without zero-point energy, spin–orbit coupling or a Hubbard U. D3 adds an attraction between pairs of atoms, whose strength goes by their elements and their numbers of neighbours. It is used with Becke–Johnson damping and without its three-body term. D4 has one, but its pair terms differ too, since they depend on charges and have other fitted numbers. In the binding between layers, chains or molecules, that difference outweighed the triples in about half of 38 crystals that we compared. For some elements the pairs' strength can change abruptly with the number of neighbours, which put steps of up to 75 meV per atom in the energies of their measured crystals as we scaled the cells. Such steps turned up with Cr, Mn, Fe, Co, Ni, Ge, Mo, Tc, Ru, Pd, In, Sn, W, Re, Tl and Pb, though seldom with some of them."}, "notes": ["The dispersion term of r²SCAN+D3 can change abruptly with an atom's number of neighbours. As we scaled measured crystals' cells, this put steps of up to 6 meV per atom in the energies of some with Sn. We didn't check this crystal or its elements' references for such a step. One could make its cell and energy wrong."], "values": {"volume_Å3_per_atom": 24.29, "density_g_per_cm3": 4.39, "formation_energy_eV_per_atom": -0.948, "band_gap_eV": 2.1, "least_direct_gap_eV": 2.1, "magnetic_order": "none"}, "structure": {"cell": {"a": 6.682, "b": 7.015, "c": 10.643, "beta": 128.84}, "sites": [["Li", "2a", 0, 0.16, 0], ["Li", "2a", 0.2531, 0.3348, 0.7551], ["Zn", "2a", 0.7469, 0.3259, 0.2506], ["Sn", "2a", 0.4991, 0.172, 0.5026], ["Se", "2a", 0.1158, 0.181, 0.4992], ["Se", "2a", 0.3792, 0.3292, 0.2497], ["Se", "2a", 0.6279, 0.1691, 0.0071], ["Se", "2a", 0.872, 0.3443, 0.7523]], "relaxed_in": "r²SCAN+D3", "starting_structure": "a measured one from the Crystallography Open Database", "before_relaxation": {"space_group": "Pc", "cell": {"a": 6.685, "b": 7.03, "c": 10.671, "beta": 128.74}, "sites": [["Li", "2a", 0, 0.159, 0], ["Li", "2a", 0.262, 0.3307, 0.766], ["Zn", "2a", 0.7396, 0.3249, 0.248], ["Sn", "2a", 0.4905, 0.1733, 0.4991], ["Se", "2a", 0.1115, 0.1819, 0.4969], ["Se", "2a", 0.3713, 0.329, 0.2493], ["Se", "2a", 0.6181, 0.165, 0.0036], ["Se", "2a", 0.8616, 0.343, 0.7473]]}}, "measured": ["Measured at an unlisted temperature: a = 6.685 Å, b = 7.030 Å, c = 10.671 Å and β = 128.74° (Zhang et al., Dalton Transactions, 2015; COD 7035178). The relaxed volume is 0.7% smaller. In the measured cell, the relaxed fractional coordinates put every atom within 0.11 Å of its measured place."], "notes_on_the_results": {"notes": ["Relaxed Li₂ZnSnSe₄: space group Pc, 16 atoms in the primitive cell, 24.29 Å³ per atom, 4.39 g/cm³", "Neighbours: Li1 and Li2 have 4 Se at 2.51 to 2.55 Å [LiSe₄ tetrahedron, angles 106 to 114°]. Zn has 4 Se at 2.43 to 2.46 Å [ZnSe₄ tetrahedron, angles 106 to 114°]. Sn has 4 Se (2 at 2.53 and 2 at 2.54 Å) [SnSe₄ tetrahedron]. Se1, Se2, Se3 and Se4 have 1 Zn at 2.43 to 2.46 Å, 2 Li at 2.51 to 2.55 Å and 1 Sn at 2.53 to 2.54 Å. The shortest Li–Zn distance is 3.99 Å.", "Formation energy: −0.948 eV per atom, from bcc Li (space group Im-3m), hcp Zn (space group P6_3/mmc), grey Sn (space group Fd-3m) and trigonal Se (space group P3_121).", "Magnetism: no moments survive from a start with parallel spins.", "Band gap (r²SCAN+D3): 2.10 eV, direct, at Γ."]}, "run_times": {"this_calculation": ["r²SCAN+D3 single point (16 atoms, 36 k-points, spin-polarised): 26 s on 4 vCPUs (AMD EPYC).", "r²SCAN+D3 single point (16 atoms, 96 k-points): 9 s on 16 vCPUs (AMD EPYC).", "r²SCAN+D3 relaxation (16 atoms, 36 k-points, 6 steps): 9 s on 16 vCPUs (AMD EPYC).", "r²SCAN+D3 single point with band energies (16 atoms, 36 k-points, bands at 90 k-points): 16 s on 16 vCPUs (AMD EPYC).", "r²SCAN+D3 single point with band energies (16 atoms, 36 k-points, bands at 6 k-points): 36 s on 4 vCPUs (Intel Xeon).", "s-dftd3, D3 dispersion energies at several volumes (16 atoms): 2 s on 4 vCPUs (AMD EPYC).", "Together these used 13 vCPU-minutes."]}}